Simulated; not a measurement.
{"formula": "Ge5TeSe4", "space_group": "C2/m", "property": "quasiparticle band gap", "method": {"name": "G₀W₀ from HSE06, without phonons or spin–orbit coupling, but for the values that name the coupling", "program": "dft", "known_error": "In our tests on six crystals whose gaps in r²SCAN are too narrow to start from, G₀W₀ from HSE06 without spin–orbit coupling was 0.1 to 0.5 eV wider than the measured gap."}, "notes": ["For the gap with spin–orbit coupling, each band edge is moved as the coupling moves it in r²SCAN.", "The DFT code gives the quasiparticle levels, and our own scripts extrapolate them in plane waves and k-points and interpolate them onto a denser mesh of k-points.", "Coordinates of k are in the reciprocal axes of the conventional cell."], "caution": "Some of these results are doubtful; see the notes after them.", "values": {"band_gap_eV": 0.43, "gap_type": "indirect, but nearly direct", "valence_top_at": "zone-boundary point k = (1, 0, −0.5)", "conduction_bottom_at": "zone-boundary point k = (0.5, 0.5, −0.5)", "least_direct_gap_eV": 0.45, "least_direct_gap_at": "zone-boundary point k = (1, 0, −0.5)", "numerical_error_eV": 0.1, "quasiparticle_weight_at_valence_top": 0.77, "quasiparticle_weight_at_conduction_bottom": 0.78, "gap_between_the_same_states_in_HSE06_eV": 0.37, "gap_between_the_same_states_with_bare_exchange_eV": 3.8, "band_gap_with_spin_orbit_eV": 0.37, "valence_top_with_spin_orbit_at": "zone-boundary point k = (0, 0, 0.5)", "least_direct_gap_with_spin_orbit_eV": 0.4}, "structure": {"cell": {"a": 13.344, "b": 4.028, "c": 9.889, "beta": 119.41}, "sites": [["Ge", "2a", 0, 0, 0], ["Ge", "4i", 0.2057, 0, 0.8047], ["Ge", "4i", 0.4012, 0, 0.6166], ["Te", "2c", 0, 0, 0.5], ["Se", "4i", 0.2017, 0, 0.2914], ["Se", "4i", 0.406, 0, 0.1058]], "relaxed_in": "r²SCAN", "starting_structure": "a calculated one from the Alexandria database"}, "ground_state": {"method": "r²SCAN", "program": "dft", "energy_above_hull_meV_per_atom": 104, "band_gap_eV": 0.18, "band_gap_with_spin_orbit_eV": 0.12, "magnetic_order": "none"}, "notes_on_the_results": {"notes": ["Other k-points, in another valley or along a flat band, lie so near an edge in energy that whether the gap is direct is too close to tell. Taken at face value, the valence band is about as high at the zone-boundary point k = (0, 0, 0.5) as at the zone-boundary point k = (1, 0, −0.5), and the conduction band is 0.02 eV higher at the zone-boundary point k = (1, 0, −0.5) than at the zone-boundary point k = (0.5, 0.5, −0.5).", "In r²SCAN the conduction-band bottom is at the zone-boundary point k = (1, 0, −0.5), where G₀W₀'s band is too near its own bottom to tell which is lower.", "On 30 k-points, with the screening and the empty bands cut off at 100 eV, G₀W₀'s gap is an unconverged 0.23 eV. Extrapolating the mesh, from 16 and 30 points, changes that by +0.06 eV. Extrapolating the basis, by runs with harder PAW files and cutoffs of up to 260 eV on a coarser mesh, and by a remainder that is fitted to higher cutoffs in small cells, changes it by +0.15 eV. An edge lies between the mesh's points, where the correction is interpolated. The numerical error is about ±0.10 eV, mostly from carrying the basis's effect from the coarser mesh to the edge states.", "With the coupling, r²SCAN's least direct gap is 0.12 eV. Its bands are taken not to be inverted, since the states on the gap's two sides don't exchange their weights on the elements."]}, "run_times": {"this_property": ["G₀W₀@HSE06 quasiparticle energies with their ground state, 5 runs (10 atoms): from 12 s (3 k-points, 641 bands, 105 eV screening cutoff) to 67 s (3 k-points, 2,279 bands, 260 eV screening cutoff) on 16 vCPUs (AMD EPYC), summing to 2.8 min.", "G₀W₀@HSE06 quasiparticle energies with their ground state (10 atoms, 3 k-points, 601 bands, 100 eV screening cutoff): 23 s on 4 vCPUs (AMD EPYC).", "r²SCAN single point with band energies, 2 runs (10 atoms): 11 s (81 k-points, bands at 9 k-points) and 14 s (108 k-points, bands at 13 k-points) on 4 vCPUs (AMD EPYC).", "r²SCAN+SOC single point with band energies, 2 runs (10 atoms, 81 k-points): 14 s (bands at 9 k-points) and 19 s (with a search for the band edges over many further k-points) on 16 vCPUs (AMD EPYC).", "Together these used 57 vCPU-minutes."]}}